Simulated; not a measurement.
{"formula": "ScNi4Sn6", "space_group": "I-42m", "property": "Bader charges", "method": {"name": "r²SCAN, with Bader's analysis of the density", "program": "our DFT code", "known_error": "In our tests on over 100 crystals, our DFT code's and VASP's mean charges of an element differed by 0.01 e in the median, and by about 0.3 e at most, in perchlorates, where our DFT code's match a calculation with all the electrons."}, "notes": ["Sites are numbered by element in the order of the structure's list, and are given only where an element's atoms differ by 0.05 e or more.", "A Bader charge is not an oxidation state: in a salt it's usually smaller, and in an alloy it also counts how the atoms share the space.", "Our own script averages the atoms' charges, and gives any maximum of the density on a bond between two like atoms of a non-metal or metalloid to those atoms.", "Electrons between the atoms, as in an electride, count as an atom's unless the density has a maximum there.", "The values leave out spin–orbit coupling.", "The remaining notes are on the crystal's structure and ground state.", "r²SCAN puts grey tin, the reference for Sn, about 0.1 eV per atom too far below white tin, the metal (against the real difference in Mehl et al., arXiv:2010.07168). So a metal's formation energy can be about 0.1 eV too high for each Sn atom, as our fit to measured intermetallics also finds, with a wide scatter. That changes its energy above the hull only where elemental Sn is a competing phase."], "values": {"mean_charges_e": {"Sc": 1.51, "Ni": -0.49, "Sn": 0.08}, "charges_of_unlike_sites_e": {"Sn1": 0.14, "Sn2": 0.05}, "mean_basin_volumes_Å3": {"Sc": 12.9, "Ni": 14.5, "Sn": 23.0}}, "structure": {"cell": {"a": 6.734, "c": 9.221}, "sites": [["Sc", "2a", 0, 0, 0], ["Ni", "8i", 0.1834, 0.1834, 0.4343], ["Sn", "4c", 0, 0.5, 0], ["Sn", "8i", 0.1622, 0.1622, 0.7139]], "relaxed_in": "r²SCAN", "starting_structure": "a calculated one from the Open Quantum Materials Database"}, "ground_state": {"method": "r²SCAN", "program": "our DFT code", "energy_above_hull_meV_per_atom": 102, "magnetic_order": "none"}, "run_times": {"this_property": ["Our DFT code, r²SCAN single point with Bader charges (11 atoms, 432 k-points): 85 s on 4 vCPUs (Intel Xeon)."]}}